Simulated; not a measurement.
{"formula": "La2NiIr3Ga4", "space_group": "P-4m2", "property": "plasma frequency and Fermi velocity", "method": {"name": "r²SCAN", "program": "The DFT code and BoltzTraP2 26.3.1", "known_error": "In our tests on 28 metals, its plasma frequencies missed the measured ones by 13% in the median and were mostly too high, most of all in the magnets Fe and FeSn, at 1.7 and 2.6 times the measured."}, "notes": ["BoltzTraP2 interpolated the bands from 276 irreducible k-points. The sums over the Fermi surface are at 300 K, without spin–orbit coupling. The plasma frequency is Drude's, unscreened. All electrons are taken to have one mean free path λ, which isn't calculated. Correlations that make electrons heavier are left out."], "structure": {"cell": {"a": 4.233, "c": 10.381}, "sites": [["La", "2g", 0, 0.5, 0.2457], ["Ni", "1a", 0, 0, 0], ["Ir", "1b", 0.5, 0.5, 0], ["Ir", "2g", 0, 0.5, 0.6347], ["Ga", "1c", 0.5, 0.5, 0.5], ["Ga", "1d", 0, 0, 0.5], ["Ga", "2g", 0, 0.5, 0.8791]], "relaxed_in": "r²SCAN", "starting_structure": "a calculated one from the Alexandria database"}, "values": {"plasma_frequency_eV": 3.94, "rms_fermi_velocity_1e5_m_per_s": 4.52, "resistivity_times_mean_free_path_1e-16_ohm_m2": 14.8, "lowest_plasma_frequency_eV": 2.87, "highest_plasma_frequency_eV": 4.38, "resistivity_times_mean_free_path_along_best_axis_1e-16_ohm_m2": 11.8, "resistivity_times_mean_free_path_along_worst_axis_1e-16_ohm_m2": 29.6}, "ground_state": {"method": "r²SCAN", "program": "dft", "energy_above_hull_meV_per_atom": 18, "magnetic_order": "none"}, "notes_on_the_results": {"notes": ["The plasma frequency is 4.38 eV in the ab plane and 2.87 along c, with a root mean square of 3.94. On their own k-mesh, these sums have 0.54 states per eV and atom at the Fermi level.", "The resistivity times λ is 11.8 × 10⁻¹⁶ Ω m² in the ab plane and 29.6 along c, with a harmonic mean of 14.8."]}, "run_times": {"this_property": ["r²SCAN single point with band energies (10 atoms, 256 k-points, bands at 50 k-points): 30 s on 4 vCPUs (AMD EPYC).", "r²SCAN single point with band energies, 4 runs (10 atoms, 256 k-points): from 18 s (bands at 126 k-points) to 35 s (bands at 320 k-points) on 16 vCPUs (AMD EPYC), summing to 1.7 min.", "BoltzTraP2, band interpolation and Boltzmann transport, 3 runs (10 atoms, 10 bands): from 4 s (126 irreducible k-points) to 6 s (276 irreducible k-points) on 4 vCPUs (AMD EPYC), summing to 15 s.", "Together these used 31 vCPU-minutes."]}}